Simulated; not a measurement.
{"formula": "KAuBr2Cl2", "space_group": "C2/c", "property": "spin–orbit splittings at the band edges", "method": {"name": "r²SCAN with spin–orbit coupling", "program": "dft", "known_error": "In our tests on 11 semiconductors with no atom heavier than tellurium, r²SCAN's split-off energies were typically 5% under the measured ones (in Carrier and Wei, arXiv:cond-mat/0403409), while its gaps are usually too narrow, and its spin splittings have had only one test against measurement (Sakano et al., arXiv:1205.3005)."}, "notes": ["The bands, and so the gap, were made self-consistent with spin–orbit coupling, with no atom moved.", "The crystal has an inversion, which with time reversal keeps every level twofold, so no band's spins are split.", "Coordinates of k are in the reciprocal axes of the conventional cell.", "The remaining notes are on the crystal's structure and ground state.", "In our tests on compounds of Rh, Ir, Pd, Pt or Au with oxygen or a halogen, the gap in r²SCAN+rVV10 was typically 30 to 50% narrower than HSE06's, which may itself be too wide."], "structure": {"cell": {"a": 12.324, "b": 5.738, "c": 9.879, "beta": 102.29}, "sites": [["K", "4e", 0, 0.2254, 0.25], ["Au", "4c", 0.25, 0.25, 0], ["Br", "8f", 0.2341, 0.0786, 0.6544], ["Cl", "8f", 0.0594, 0.2611, 0.9325]], "relaxed_in": "r²SCAN+rVV10", "starting_structure": "a calculated one, made by putting other elements into a structure from the Materials Project or the Crystallography Open Database and relaxing it with the learned potential PET-OMat"}, "values": {"r²SCAN_gap_without_the_coupling_eV": 1.59, "r²SCAN_gap_with_the_coupling_eV": 1.56, "valence_top_at": "near k = (0.31, 0.38, 0.29)", "conduction_bottom_at": "zone-boundary point k = (1, 0, 0)", "valence_spin_splitting_meV": 0, "valence_spin_splitting_coefficient_α_eV_Å": 0, "conduction_spin_splitting_meV": 0, "conduction_spin_splitting_coefficient_α_eV_Å": 0}, "ground_state": {"method": "r²SCAN+rVV10", "program": "dft", "energy_above_hull_meV_per_atom": 0, "magnetic_order": "none"}, "notes_on_the_results": {"notes": ["Without the coupling, neither edge is a threefold level that lies clear of the other bands, so no split-off energy is given."]}, "run_times": {"this_property": ["r²SCAN single point, 2 runs (12 atoms): 11 s (30 k-points) and 34 s (120 k-points) on 4 vCPUs (Intel Xeon).", "r²SCAN single point with band energies (12 atoms, 30 k-points, bands at 74 k-points): 14 s on 16 vCPUs (Intel Xeon).", "r²SCAN single point with band energies (12 atoms, 30 k-points, bands at 29 k-points): 17 s on 4 vCPUs (Intel Xeon).", "r²SCAN+SOC single point with band energies (12 atoms, 30 k-points, with a search for the band edges over many further k-points): 23 s on 16 vCPUs (Intel Xeon).", "Together these used 14 vCPU-minutes."]}}